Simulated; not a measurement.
{"formula": "Ca4PdO6", "space_group": "R-3c", "property": "electronic permittivity and Born charges", "method": {"name": "HSE06 perturbation theory, with the ions held, on the structure from r²SCAN", "program": "dft", "known_error": "In our tests of HSE06 on 19 crystals without moments, the electronic permittivity was typically 2% from the measured one, and at worst 35% too low."}, "notes": ["The indices and the reflectance, at normal incidence, hold well below the gap and above the vibrations, and the polarisability is by Clausius and Mossotti's relation. A single permittivity is a mean over directions, and the single index and the reflectance follow from the mean electronic permittivity. The principal indices are listed lowest first, and the birefringence is their spread.", "Tensors have x along a and y in the plane of a and b, and a Born tensor is that of the atom at its site's listed position, with a row for each direction of the field. An element's sites are numbered in the structure's order.", "The structure's stability wasn't tested in HSE06.", "The remaining notes are on the crystal's structure and ground state.", "In our tests on compounds of Rh, Ir, Pd, Pt or Au with oxygen or a halogen, the gap in r²SCAN was typically 30 to 50% narrower than HSE06's, which may itself be too wide."], "values": {"electronic_permittivity": 4.33, "refractive_index": 2.08, "principal_refractive_indices": [2.062, 2.062, 2.122], "birefringence": 0.06, "reflectance_below_the_gap": 0.123, "electronic_polarisability_Å3_per_formula_unit": 17.5, "electronic_permittivity_tensor": [[4.25, 0, 0], [0, 4.25, 0], [0, 0, 4.5]], "born_charges_e": [{"site": "Ca1", "mean": 2.24, "tensor": [[1.53, 0, 0], [0, 1.53, 0], [0, 0, 3.67]]}, {"site": "Ca2", "mean": 2.59, "tensor": [[2.53, 0, 0], [0, 2.88, 0.52], [0, 0.36, 2.34]]}, {"site": "Pd", "mean": 2.4, "tensor": [[2.29, -0.08, 0], [0.08, 2.29, 0], [0, 0, 2.6]]}, {"site": "O", "mean": -2.07, "tensor": [[-1.63, 0.45, -0.28], [0.32, -2.35, 0.72], [-0.34, 0.7, -2.22]]}]}, "structure": {"cell": {"a": 9.28, "c": 11.182}, "sites": [["Ca", "6a", 0, 0, 0.25], ["Ca", "18e", 0.3662, 0, 0.25], ["Pd", "6b", 0, 0, 0], ["O", "36f", 0.0331, 0.1917, 0.3957]], "relaxed_in": "r²SCAN", "starting_structure": "a calculated one from the Materials Project"}, "ground_state": {"method": "r²SCAN", "program": "dft", "energy_above_hull_meV_per_atom": 0, "magnetic_order": "none"}, "run_times": {"this_property": ["HSE06 single point (22 atoms, 3×3×3 k-mesh): 15 s on 16 vCPUs (AMD EPYC).", "HSE06 DFPT permittivity and Born charges with their ground state (22 atoms, 3×3×3 k-mesh, 6×6×6 k-mesh for the field's response in a reduced basis, 2×2×2 k-mesh for the exact exchange in that response): 18 min on 32 vCPUs (AMD EPYC).", "Together these used 9.6 vCPU-hours."]}}